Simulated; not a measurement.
{"series": "The V vacancy on VSi2 (C40)", "what_changes": "the face", "about": "These values are gathered from the members' own records, and the series may have further members that aren't given here. A pair of members is compared in the methods that have both. The methods disagree on it if two put it in opposite orders, each by more than any stated margin, and it's otherwise too close to tell if one is within that margin. Signs are counted likewise. A percentage is null where the mean size is within the margin. Agreement between methods doesn't show that they're right.", "quantities": [{"quantity": "its migration barrier in the easiest direction, in eV", "methods_and_checks": ["Plane-wave DFT, on the structures of each member's meta-GGA, which began from a learned potential's search. PBEsol and RPBE are single points. A migration barrier is the highest saddle of the lowest route found on which the defect advances without end, over the lowest form that has the same atoms, which needn't lie on that route. The faces are bare and relaxed, and are ideal cuts unless a note says otherwise. A plane's energy here is the mean of an ideal cut's two sides, so a single face of another plane can be lower. This method missed its lab check. The main method differed from 11 measured barriers of a metal's own adatom, on faces of Al, Cu, Ir, Rh and W, by 22% on average (9 too high), and gave no value for 1 more. Our limit for passing is 20%. Vacancies, formation energies and compounds' faces are unchecked."], "members": [{"member": "(0001)"}, {"member": "(10-12)"}, {"member": "(11-20)"}]}, {"quantity": "its activation energy in the easiest direction, with its effective formation from the bulk at the exact composition, in eV", "methods_and_checks": ["Plane-wave DFT, on the structures of each member's meta-GGA, which began from a learned potential's search. PBEsol and RPBE are single points. A migration barrier is the highest saddle of the lowest route found on which the defect advances without end, over the lowest form that has the same atoms, which needn't lie on that route. The faces are bare and relaxed, and are ideal cuts unless a note says otherwise. A plane's energy here is the mean of an ideal cut's two sides, so a single face of another plane can be lower. This method missed its lab check. The main method differed from 11 measured barriers of a metal's own adatom, on faces of Al, Cu, Ir, Rh and W, by 22% on average (9 too high), and gave no value for 1 more. Our limit for passing is 20%. Vacancies, formation energies and compounds' faces are unchecked."], "members": [{"member": "(10-12)"}, {"member": "(11-20)"}]}]}